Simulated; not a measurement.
{"formula": "BaGeSiS4", "space_group": "P2_1/m", "property": "band gap", "method": {"name": "HSE06, without phonons or spin–orbit coupling, but for the values that name the coupling", "program": "dft", "known_error": "In our tests on 150 semiconductors to which it gave 1 to 4 eV, HSE06 missed the measured gap by 0.3 eV on average, and was up to about 1 eV too narrow in ionic ones."}, "notes": ["HSE06's band edges were sought on its k-mesh, at points where the ground state's bands lie at or near their edges, and where its own levels pointed to a narrower gap. So a place that symmetry doesn't fix is usually taken from those bands, and is only rough.", "Coordinates of k are in the reciprocal axes of the conventional cell."], "structure": {"cell": {"a": 7.4, "b": 6.544, "c": 7.726, "beta": 108.05}, "sites": [["Ba", "2e", 0.0119, 0.25, 0.2468], ["Ge", "2e", 0.4877, 0.25, 0.2361], ["Si", "2e", 0.3089, 0.25, 0.7722], ["S", "2e", 0.0718, 0.25, 0.8645], ["S", "2e", 0.585, 0.25, 0.9694], ["S", "4f", 0.2857, 0.5049, 0.5933]], "relaxed_in": "r²SCAN+rVV10", "starting_structure": "a calculated one from the Alexandria database"}, "values": {"band_gap_eV": 3.4, "gap_type": "indirect, but nearly direct", "valence_top_at": "near k = (0.04, 0.21, −0.49)", "conduction_bottom_at": "near k = (0.28, 0, −0.28)", "least_direct_gap_eV": 3.41, "least_direct_gap_at": "near k = (0.28, 0, −0.28)", "band_gap_with_spin_orbit_eV": 3.4}, "ground_state": {"method": "r²SCAN+rVV10", "program": "dft", "energy_above_hull_meV_per_atom": 30, "band_gap_eV": 2.76, "magnetic_order": "none"}, "notes_on_the_results": {"notes": ["Spin–orbit coupling doesn't change the gap in r²SCAN on this structure, and so is taken not to change HSE06's."]}, "run_times": {"this_property": ["HSE06 single point with band energies (14 atoms, 24 k-points, bands at 4 k-points): 62 s on 16 vCPUs (AMD EPYC).", "r²SCAN single point (14 atoms, 24 k-points): 8 s on 4 vCPUs (Intel Xeon).", "r²SCAN single point (14 atoms, 120 k-points): 7 s on 16 vCPUs (Intel Xeon).", "r²SCAN single point with band energies, 2 runs (14 atoms, 24 k-points): 7 s (bands at 40 k-points) and 20 s (bands at 85 k-points) on 16 vCPUs (Intel Xeon).", "r²SCAN single point with band energies, 2 runs (14 atoms, 24 k-points): 15 s (bands at 20 k-points) and 22 s (bands at 36 k-points) on 4 vCPUs (Intel Xeon).", "r²SCAN+SOC single point with band energies (14 atoms, 24 k-points, with a search for the band edges): 3.7 min on 16 vCPUs (AMD EPYC).", "Together these used 88 vCPU-minutes.", "Of these, the runs added for a study of the band edges with spin–orbit coupling used 72 vCPU-minutes."]}}